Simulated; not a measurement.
{"formula": "Ti2GaC", "space_group": "R-3m", "property": "plasma frequency and Fermi velocity", "method": {"name": "r²SCAN", "program": "The DFT code and BoltzTraP2 26.3.1", "known_error": "In our tests on 28 metals, its plasma frequencies missed the measured ones by 13% in the median and were mostly too high, most of all in the magnets Fe and FeSn, at 1.7 and 2.6 times the measured."}, "notes": ["BoltzTraP2 interpolated the bands from 438 irreducible k-points. The sums over the Fermi surface are at 300 K, without spin–orbit coupling. The plasma frequency is Drude's, unscreened. All electrons are taken to have one mean free path λ, which isn't calculated. Correlations that make electrons heavier are left out."], "caution": "The crystal's structure or ground state is in some doubt; see the notes after the results.", "values": {"plasma_frequency_eV": 4.01, "rms_fermi_velocity_1e5_m_per_s": 5.19, "resistivity_times_mean_free_path_1e-16_ohm_m2": 16.0, "lowest_plasma_frequency_eV": 2.51, "highest_plasma_frequency_eV": 4.58, "resistivity_times_mean_free_path_along_best_axis_1e-16_ohm_m2": 12.2, "resistivity_times_mean_free_path_along_worst_axis_1e-16_ohm_m2": 41.5}, "structure": {"cell": {"a": 3.068, "c": 20.019}, "sites": [["Ti", "6c", 0, 0, 0.2239], ["Ga", "3a", 0, 0, 0], ["C", "3b", 0, 0, 0.5]], "relaxed_in": "r²SCAN", "starting_structure": "a calculated one from the Alexandria database"}, "ground_state": {"method": "r²SCAN", "program": "dft", "energy_above_hull_meV_per_atom": 33, "magnetic_order": "none"}, "notes_on_the_results": {"notes": ["The plasma frequency is 4.58 eV in the ab plane and 2.51 along c, with a root mean square of 4.01. On their own k-mesh, these sums have 0.31 states per eV and atom at the Fermi level.", "The resistivity times λ is 12.2 × 10⁻¹⁶ Ω m² in the ab plane and 41.5 along c, with a harmonic mean of 16.0.", "The remaining notes are on the crystal's structure and ground state.", "The crystal lies 33 meV per atom above another structure of this formula, one from the Materials Project in space group P6_3/mmc."]}, "run_times": {"this_property": ["r²SCAN single point with band energies, 3 runs (4 atoms, 1,024 k-points): from 8 s (bands at 144 k-points) to 9 s (bands at 320 k-points) on 4 vCPUs (AMD EPYC), summing to 26 s.", "BoltzTraP2, band interpolation and Boltzmann transport, 2 runs (4 atoms, 3 bands): 6 s (144 irreducible k-points) and 7 s (438 irreducible k-points) on 4 vCPUs (AMD EPYC).", "Together these used 2.6 vCPU-minutes."]}}